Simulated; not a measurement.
{"series": "Zr on Pb's site in different crystals", "what_changes": "the host, in order of its band gap", "about": "These values are gathered from the members' own records, and the series may have further members that aren't given here. A pair of members is compared in the methods that have both. The methods disagree on it if two put it in opposite orders, each by more than any stated margin, and it's otherwise too close to tell if one is within that margin. Signs are counted likewise. A percentage is null where the mean size is within the margin. Agreement between methods doesn't show that they're right.", "quantities": [{"quantity": "the donor level, at which it stops being positive, in eV below the conduction-band bottom", "methods_and_checks": ["Each member is one guest atom in a supercell at one k-point, corrected for the cell's size, and usually by a larger cell in r²SCAN, which in narrow gaps has four. With VASP its structures were searched for in PBEsol and relaxed in r²SCAN, with rVV10 where that is named. The hybrids HSE06 and DD-RSH-CAM, in our DFT code, start mainly from those and from each other's, and r²SCAN's levels are set against HSE06's band edges, so the three aren't independent. Spin–orbit coupling is left out. Where an element has several sites, members may be on different ones. A value that isn't settled is left out, and the members' own records have further doubts. On 104 measured levels r²SCAN was 14% of the gap off on average, which passed our mark. It missed on 3d metals on a site and in Ge. On 105 measured levels HSE06 was 13% of the gap off on average, which passed our mark. It missed on 3d metals on a site, on interstitials and in Ge. On 98 measured levels DD-RSH-CAM was 16% of the gap off on average, which passed our mark. It missed on 3d metals on a site, on interstitials, in Ge, on single acceptors, on interstitial hydrogen and on 3d metals. The tests of the method as it's run here weren't blind: the calculation, and our rules for which values count, were refined after results on those cases had been seen, though nothing was fitted to them. In earlier blind tests against measurement, all three passed our mark on hydrogen and missed it on single donors, and r²SCAN passed it on 3d metals and missed it on single acceptors. A level in the gap is never negative, so the tally of signs says nothing here."], "members": [{"member": "PbSe (Fm-3m)", "note": "A hydrogen-like model gives it in each method.", "r²SCAN+rVV10": 0.0, "HSE06": 0.0, "DD-RSH-CAM": 0.0}, {"member": "PbS (Fm-3m)", "note": "A hydrogen-like model gives it in each method.", "r²SCAN+rVV10": 0.0, "HSE06": 0.0, "DD-RSH-CAM": 0.0}], "agreement": {"margin": 0.05, "all methods": {"on_each_member's_sign": {"agree": 0, "disagree": 0, "too_close_to_tell": 2}, "on_each_pair's_order": {"agree": 0, "disagree": 0, "too_close_to_tell": 1}}, "HSE06 against r²SCAN+rVV10": {"on_each_member's_sign": {"agree": 0, "disagree": 0, "too_close_to_tell": 2}, "on_each_pair's_order": {"agree": 0, "disagree": 0, "too_close_to_tell": 1}, "mean_difference": 0.0, "mean_absolute_difference_as_percent_of_the_mean_size": null, "mean_absolute_difference_in_changes_between_members_as_percent_of_their_mean_size": null}, "DD-RSH-CAM against r²SCAN+rVV10": {"on_each_member's_sign": {"agree": 0, "disagree": 0, "too_close_to_tell": 2}, "on_each_pair's_order": {"agree": 0, "disagree": 0, "too_close_to_tell": 1}, "mean_difference": 0.0, "mean_absolute_difference_as_percent_of_the_mean_size": null, "mean_absolute_difference_in_changes_between_members_as_percent_of_their_mean_size": null}}}, {"quantity": "formation energy from the elements at 0 K, with the Fermi level in mid-gap, in eV", "methods_and_checks": ["The guest comes from its element at 0 K, and any atom that it replaces returns to its own, so no compound limits their chemical potentials. The Fermi level is in the middle of HSE06's gap, and each method has its own lowest charge there. The elements have r²SCAN's structures and magnetic orders in each method, but for weak moments and moves worth under 0.05 eV, and any change that r²SCAN found in a larger supercell is added in each. Unless it's noted otherwise, the r²SCAN and rev-vdW-DF2 values are VASP's, shifted by our DFT code's difference from it on single points in r²SCAN. The HSE06 value comes from the same code and supercells as its levels, with no dispersion forces. The rev-vdW-DF2 value comes from single points in VASP on r²SCAN's structures and spins, at each charge within 0.5 eV of the lowest in r²SCAN. HSE06's and rev-vdW-DF2's formation energies haven't been checked against measurements."], "members": [{"member": "PbSe (Fm-3m)", "note": "HSE06's value rests on elemental Zr, and a hybrid is poorly suited to a metal with partly filled d bands.", "r²SCAN+rVV10": -2.34, "HSE06": -2.52, "rev-vdW-DF2": -2.09}, {"member": "PbS (Fm-3m)", "note": "HSE06's value rests on elemental Zr, and a hybrid is poorly suited to a metal with partly filled d bands.", "r²SCAN+rVV10": -3.08, "HSE06": -3.27, "rev-vdW-DF2": -2.75}, {"member": "PbTiO3 (P4mm)", "note": "HSE06's value rests on elemental Zr, and a hybrid is poorly suited to a metal with partly filled d bands.", "r²SCAN": -5.42, "HSE06": -5.68, "rev-vdW-DF2": -4.96}], "agreement": {"margin": 0.1, "all methods": {"on_each_member's_sign": {"agree": 3, "disagree": 0}, "on_each_pair's_order": {"agree": 3, "disagree": 0}}, "rev-vdW-DF2 against HSE06": {"on_each_member's_sign": {"agree": 3, "disagree": 0}, "on_each_pair's_order": {"agree": 3, "disagree": 0}, "mean_difference": 0.557, "mean_absolute_difference_as_percent_of_the_mean_size": 14.6, "mean_absolute_difference_in_changes_between_members_as_percent_of_their_mean_size": 9.2}, "r²SCAN+rVV10 against HSE06": {"on_each_member's_sign": {"agree": 2, "disagree": 0}, "on_each_pair's_order": {"agree": 1, "disagree": 0}, "mean_difference": 0.185, "mean_absolute_difference_as_percent_of_the_mean_size": 6.4, "mean_absolute_difference_in_changes_between_members_as_percent_of_their_mean_size": 1.3}}}]}